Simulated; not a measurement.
{"formula": "AcBi3S6", "space_group": "P2_1/m", "property": "point defect", "of": {"defect": "Zr on Ac's site"}, "method": {"name": "r²SCAN+rVV10 supercell at one k-point, searched from several starting structures in PBEsol, corrected for its size, and set against HSE06's band edges", "program": "VASP 6.6.1, with our DFT code for the band edges and the permittivity, and pydefect 0.10.1 for the correction", "known_error": "Twenty donors' levels were 0.15 eV from measured ones on average, but the seven deeper than 0.1 eV were 0.4 off and the worst 1.4; formation energies were 0.5 eV off for Schottky and Frenkel pairs, nearly all in halides, and a like calculation of neutral oxygen vacancies was 0.8 eV off."}, "notes": ["Charges from +2 to −1 were calculated, in a supercell of 60 atoms whose images lie 11.6 Å apart. There, at one mean-value k-point, away from Γ, VASP relaxed twelve defect structures with PBEsol, and then, with r²SCAN+rVV10, the best at each charge that the defect held. A relaxation stops, often at its first step in the second functional, once it is predicted to gain under 4 meV more in the first or 8 meV in the second, and that gain is counted. One that runs out of steps may have up to 50 meV left. The size correction (after Kumagai and Oba) uses a static permittivity of 22 to 51 by axis.", "The remaining notes are on the crystal's structure and ground state.", "Without spin–orbit coupling, the gap in r²SCAN+rVV10 of a compound of Pb, Bi or Po can be far wider than the real one, as it is in PbTe and Bi₂Te₃.", "With spin–orbit coupling a gap in r²SCAN+rVV10 is usually too narrow, so it needn't be nearer the real one than the gap without."], "caution": "Some of these results are doubtful; see the notes after them.", "values": {"host_band_gap_eV": 2.04, "stable_charges": [1, 0], "transition_levels": [{"charges": "+1/0", "above_valence_band_eV": 2.03, "below_conduction_band_eV": 0.01, "kind": "shallow donor"}], "formation_energy_with_fermi_level_at_valence_band_top_eV": {"+2": 0.22, "+1": 0.14, "0": 2.17}, "formation_energy_with_fermi_level_in_mid_gap_eV": 1.16, "growth_for_these_energies": {"favours_the_defect": "most", "chemical_potentials_from_elements_at_0_K_eV": {"Zr": -4.31, "Ac": -5.32}, "in_equilibrium_with": ["elemental Bi", "solid Bi₂S₃ from the Materials Project", "solid Ac₂ZrS₅ (structure by analogy)"]}}, "structure": {"cell": {"a": 11.604, "b": 4.088, "c": 11.766, "beta": 107.63}, "sites": [["Bi", "2e", 0.0551, 0.25, 0.1645], ["Bi", "2e", 0.3445, 0.25, 0.9042], ["Bi", "2e", 0.814, 0.25, 0.5206], ["Ac", "2e", 0.4545, 0.25, 0.3059], ["S", "2e", 0.0256, 0.25, 0.3835], ["S", "2e", 0.0996, 0.25, 0.9259], ["S", "2e", 0.3816, 0.25, 0.5353], ["S", "2e", 0.5745, 0.25, 0.8969], ["S", "2e", 0.6994, 0.25, 0.2486], ["S", "2e", 0.7572, 0.25, 0.7247]], "relaxed_in": "r²SCAN+rVV10", "starting_structure": "a calculated one from the Open Quantum Materials Database"}, "ground_state": {"method": "r²SCAN+rVV10", "program": "our DFT code", "energy_above_hull_meV_per_atom": 0, "magnetic_order": "none"}, "notes_on_the_results": {"notes": ["Aligned by the mean electrostatic potential, HSE06's valence-band top lies 0.29 eV below r²SCAN+rVV10's, and its conduction-band bottom 0.11 eV above r²SCAN+rVV10's, whose gap is 1.64 eV with the supercell's settings. These values leave out spin–orbit coupling, which narrows the ground state's gap by 0.62 eV. Unless it is said below, a deep level stays put while those edges move, so its depth changes by that edge's shift.", "The level (+1/0) is shallow: no deeper state of its electron was found by a search that began in PBEsol, and a hydrogen-like model with a calculated band mass of 0.44 free-electron masses binds it by under 0.01 eV.", "At a charge of +1, it has 8 S at 2.62 to 2.88 Å, where Ac had 8 S at 3.02 to 3.13 Å.", "Where Zr has a partly filled d or f shell, its levels are less sure, since r²SCAN misplaces such a shell. At a charge of −1 the extra electrons spread widely from each of the search's usual starting structures that settled in PBEsol, whose conduction band lies too low. So four distorted starting structures were relaxed again at a k-point where that band lies 0.46 eV higher. None gave a settled structure with those electrons localised in the gap. A DX centre isn't ruled out.", "At a charge of +2, where it isn't stable, the last carriers may be the band's own, which only so small a cell holds near the defect. Only the nearest neighbours are listed, so longer bonds may be left out."]}, "run_times": {"this_property": ["Our DFT code, r²SCAN single point, 2 runs (20 atoms): 63 s (18 k-points) and 72 s (84 k-points) on 4 vCPUs (Intel Xeon).", "Our DFT code, r²SCAN single point with band energies, 3 runs (20 atoms, 18 k-points): from 47 s (bands at 35 k-points) to 75 s (bands at 67 k-points) on 4 vCPUs (Intel Xeon), summing to 3.2 min.", "Our DFT code, r²SCAN single point with band energies (20 atoms, 48 k-points, bands at 4 k-points): 26 s on 16 vCPUs (Intel Xeon).", "Our DFT code, HSE06 single point with band energies (20 atoms, 15 k-points, bands at 3 k-points): 1.9 min on 32 vCPUs (Intel Xeon).", "Our DFT code, r²SCAN DFPT Γ-point phonons, permittivity and Born charges with their ground state (20 atoms, 36 k-points, 144-point k-mesh for the field's response in a reduced basis): 36 min on 16 vCPUs (Intel Xeon).", "Our DFT code, r²SCAN DFPT permittivity and Born charges with their ground state (20 atoms, 120 k-points, 384-point k-mesh for the field's response in a reduced basis): 20 min on 16 vCPUs (Intel Xeon).", "pydefect, finite-size charge corrections, 13 runs: 2 to 3 s each on 4 vCPUs (AMD EPYC), summing to 29 s.", "Its runs, timed or not, include those on the perfect crystal, and any on an element, but not those behind its hull of competing phases."]}}